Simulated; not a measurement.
{"formula": "SrRhAs", "space_group": "I4_1md", "property": "plasma frequency and Fermi velocity", "method": {"name": "r²SCAN", "program": "The DFT code and BoltzTraP2 26.3.1", "known_error": "In our tests on 28 metals, its plasma frequencies missed the measured ones by 13% in the median and were mostly too high, most of all in the magnets Fe and FeSn, at 1.7 and 2.6 times the measured."}, "notes": ["BoltzTraP2 interpolated the bands from 918 irreducible k-points. The sums over the Fermi surface are at 300 K, without spin–orbit coupling. The plasma frequency is Drude's, unscreened. All electrons are taken to have one mean free path λ, which isn't calculated. Correlations that make electrons heavier are left out."], "caution": "The crystal's structure or ground state is in some doubt; see the notes after the results.", "structure": {"cell": {"a": 4.392, "c": 14.107}, "sites": [["Sr", "4a", 0, 0, 0], ["Rh", "4a", 0, 0, 0.4119], ["As", "4a", 0, 0, 0.5825]], "relaxed_in": "r²SCAN", "starting_structure": "a calculated one from the Alexandria database"}, "values": {"plasma_frequency_eV": 2.88, "rms_fermi_velocity_1e5_m_per_s": 3.49, "resistivity_times_mean_free_path_1e-16_ohm_m2": 25.4, "lowest_plasma_frequency_eV": 2.81, "highest_plasma_frequency_eV": 3.01, "resistivity_times_mean_free_path_along_best_axis_1e-16_ohm_m2": 21.7, "resistivity_times_mean_free_path_along_worst_axis_1e-16_ohm_m2": 38.3}, "ground_state": {"method": "r²SCAN", "program": "dft", "energy_above_hull_meV_per_atom": 45, "magnetic_order": "none"}, "notes_on_the_results": {"notes": ["The plasma frequency is 2.81 eV in the ab plane and 3.01 along c, with a root mean square of 2.88. On their own k-mesh, these sums have 0.59 states per eV and atom at the Fermi level.", "The resistivity times λ is 21.7 × 10⁻¹⁶ Ω m² in the ab plane and 38.3 along c, with a harmonic mean of 25.4.", "The remaining notes are on the crystal's structure and ground state.", "The crystal lies 45 meV per atom above another structure of this formula, one from OQMD in space group P2_13."]}, "run_times": {"this_property": ["r²SCAN single point with band energies, 2 runs (6 atoms, 400 k-points): 16 s (bands at 60 k-points) and 27 s (bands at 161 k-points) on 4 vCPUs (Intel Xeon).", "r²SCAN single point with band energies, 5 runs (6 atoms, 400 k-points): from 14 s (bands at 330 k-points) to 36 s (bands at 320 k-points) on 16 vCPUs, summing to 2.2 min.", "BoltzTraP2, band interpolation and Boltzmann transport, 4 runs (6 atoms, 4 bands): from 3 s (60 irreducible k-points) to 8 s (918 irreducible k-points) on 4 vCPUs (AMD EPYC), summing to 19 s.", "Together these used 40 vCPU-minutes."]}}